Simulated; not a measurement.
{"formula": "MgGeO3", "space_group": "C2/c", "property": "vacancy", "of": {"defect": "Mg vacancy", "site": ["Mg", "4e", 0, 0.0926, 0.25], "charge": 0}, "method": {"name": "r²SCAN supercell, relaxed in a fixed cell", "program": "dft", "known_error": "In 25 pure metals the vacancy's energy was 0.3 eV from the measured one on average and up to 1.1 eV off, and five vacancies other than O's in compounds with a gap were 0.2 to 1.1 eV too low; no alloy or metallic compound was checked, and of magnetic compounds only two oxides, whose O vacancies were 0.3 and 0.9 eV too high."}, "notes": ["Those differ slightly, which adds to the error of any difference between the runs, and can by itself fail a check.", "It is in a supercell of 80 atoms that repeats every 10.0 Å.", "In the compound the chemical potential of Mg is at most its element's, and wherever it is lower, the vacancy costs less by as much.", "Only the neutral defect was calculated, though in a crystal with a gap a charged one may cost less.", "An element's sites are numbered in the order in which the structure lists them.", "The remaining notes are on the crystal's structure and ground state.", "The gap in r²SCAN is typically 20 to 30% too narrow, by our tests."], "structure": {"cell": {"a": 9.604, "b": 8.931, "c": 5.163, "beta": 100.84}, "sites": [["Mg", "4e", 0, 0.0926, 0.25], ["Mg", "4e", 0, 0.7305, 0.25], ["Ge", "8f", 0.1997, 0.4052, 0.29], ["O", "8f", 0.116, 0.0904, 0.6309], ["O", "8f", 0.1172, 0.2566, 0.1182], ["O", "8f", 0.1389, 0.4302, 0.5981]], "relaxed_in": "r²SCAN", "starting_structure": "a measured one from the Crystallography Open Database"}, "values": {"formation_energy_with_its_atom_put_in_its_element_eV": 9.98, "element_as": "hcp Mg (space group P6_3/mmc)", "change_of_net_moment_muB": 0.0}, "ground_state": {"method": "r²SCAN", "program": "dft", "energy_above_hull_meV_per_atom": 0, "magnetic_order": "none"}, "notes_on_the_results": {"notes": ["Of the sites that DFT relaxed, the cheapest is Mg1. With no atom moved, it would take 11.19 eV in a run without spin, and perhaps far less with spin. In the unrelaxed cell, electrons or holes crowd the bands, for which our own rough estimate has taken 0.16 eV off. Without such corrections, relaxing gains 1.37 eV.", "Relaxing moves the nearest atoms: 6 O by between 0.24 Å inwards and 0.20 Å outwards. That counts only the distance from the site, and the whole move is up to 0.71 Å. The distances that shorten by 0.4 Å or more, to under 3.6 Å, are 1 O–O from 2.84 to 1.48 Å, 2 Ge–O from 3.43 to 2.75 Å, 2 Mg–O from 3.65 to 3.10 Å and 2 O–O from 4.17 to 3.52 Å.", "The crystal's gap in r²SCAN is 3.45 eV, and the vacancy leaves 2.0 empty states in it, about 3.0 eV above the valence band.", "A learned potential (PET-OMat) gave DFT its first guesses. It also pushed the atoms around this vacancy to look for other minima, and the lowest that it reached in that way led DFT to the form that counts. Such a search can miss a still lower one. Eight further starting structures for DFT had a new bond between two of the vacancy's anions. Those gave no clearly lower form. Also relaxed: Mg2 from its first guess, 0.07 eV higher (its largest move is O's 0.18 Å); Mg1 from its first guess, 0.22 eV higher (its largest move is O's 0.23 Å); Mg2 from a starting structure with bonded anions, 1.44 eV higher (its largest move is O's 1.20 Å and its shortest new contact is O–O at 1.48 Å)."]}, "run_times": {"this_property": ["The learned potential PET-OMat, relaxations of a supercell with a vacancy (79 atoms, 2 defect positions): 98 s on 16 vCPUs (AMD EPYC).", "r²SCAN relaxation in a fixed cell, 20 runs (8 k-points): from 27 s (79 atoms, 5 steps) to 2.3 min (79 atoms, spin-polarised, 9 steps) on 16 vCPUs, summing to 23 min.", "r²SCAN single point, 35 runs (79 atoms): from 20 s (8 k-points) to 91 s (3×3×3 k-mesh, spin-polarised) on 16 vCPUs, summing to 28 min.", "r²SCAN single point, 2 runs (20 atoms): 10 s (108 k-points) and 19 s (32 k-points) on 4 vCPUs (Intel Xeon).", "r²SCAN single point, 6 runs (79 atoms, 8 k-points, spin-polarised): 6.5 to 18 min each on 16 vCPUs (AMD EPYC), summing to 85 min.", "Together these used 37 vCPU-hours.", "Its runs, timed or not, include those on the perfect crystal, but not any shared ones behind its element's energy."]}}